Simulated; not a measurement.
{"formula": "ZnGeF4", "space_group": "P-1", "property": "electronic permittivity and Born charges", "method": {"name": "HSE06 perturbation theory, with the ions held, on the structure from r²SCAN+rVV10", "program": "dft", "known_error": "In our tests of HSE06 on 19 crystals without moments, the electronic permittivity was typically 2% from the measured one, and at worst 35% too low."}, "notes": ["The indices and the reflectance, at normal incidence, hold well below the gap and above the vibrations, and the polarisability is by Clausius and Mossotti's relation. A single permittivity is a mean over directions, and the single index and the reflectance follow from the mean electronic permittivity. The principal indices are listed lowest first, and the birefringence is their spread.", "Tensors have x along a and y in the plane of a and b, and a Born tensor is that of the atom at its site's listed position, with a row for each direction of the field. An element's sites are numbered in the structure's order.", "The structure's stability wasn't tested in HSE06.", "The remaining notes are on the crystal's structure and ground state.", "The gap of a halide in r²SCAN+rVV10 is typically 25 to 35% too narrow, by our tests."], "structure": {"cell": {"a": 4.993, "b": 5.14, "c": 7.16, "alpha": 68.87, "beta": 66.49, "gamma": 85.5}, "sites": [["Zn", "1a", 0, 0, 0], ["Zn", "1e", 0.5, 0.5, 0], ["Ge", "2i", 0.2126, 0.7075, 0.5902], ["F", "2i", -0.0219, 1.0226, 0.287], ["F", "2i", 0.1668, 0.4464, 0.3099], ["F", "2i", 0.2179, 0.4126, 0.8584], ["F", "2i", 0.3863, 0.8674, 0.9058]], "relaxed_in": "r²SCAN+rVV10", "starting_structure": "a calculated one from the Alexandria database"}, "values": {"electronic_permittivity": 2.68, "refractive_index": 1.64, "principal_refractive_indices": [1.611, 1.625, 1.673], "birefringence": 0.062, "reflectance_below_the_gap": 0.058, "electronic_polarisability_Å3_per_formula_unit": 6.71, "electronic_permittivity_tensor": [[2.68, -0.07, 0.01], [-0.07, 2.75, 0.01], [0.01, 0.01, 2.6]], "born_charges_e": [{"site": "Zn1", "mean": 2.4, "tensor": [[2.12, -0.03, -0.12], [0.08, 2.63, 0.4], [-0.12, -0.01, 2.46]]}, {"site": "Zn2", "mean": 2.35, "tensor": [[2.5, -0.27, -0.09], [-0.16, 2.1, -0.06], [0.17, 0.11, 2.44]]}, {"site": "Ge", "mean": 2.54, "tensor": [[2.55, -0.15, -0.08], [-0.19, 2.51, -0.1], [-0.01, -0.06, 2.57]]}, {"site": "F1", "mean": -1.29, "tensor": [[-0.85, 0.26, -0.03], [0.4, -1.78, -0.71], [-0.07, -0.49, -1.23]]}, {"site": "F2", "mean": -1.25, "tensor": [[-1.84, -0.29, 0.63], [-0.4, -0.78, 0.05], [0.35, -0.09, -1.11]]}, {"site": "F3", "mean": -1.28, "tensor": [[-1.03, 0.04, -0.45], [-0.06, -1.11, 0.58], [-0.3, 0.53, -1.7]]}, {"site": "F4", "mean": -1.11, "tensor": [[-1.13, 0.29, 0.05], [0.3, -1.21, 0], [0, 0.06, -0.98]]}]}, "ground_state": {"method": "r²SCAN+rVV10", "program": "dft", "energy_above_hull_meV_per_atom": 76, "magnetic_order": "none"}, "notes_on_the_results": {"notes": ["Light that passes straight through the layers has indices of 1.624 and 1.673, which differ by 0.049."]}, "run_times": {"this_property": ["HSE06 single point (12 atoms, 18 k-points): 7 s on 16 vCPUs (AMD EPYC).", "HSE06 DFPT permittivity and Born charges with their ground state (12 atoms, 18 k-points, further k-points of its own for the field's response): 41 s on 16 vCPUs (AMD EPYC).", "Together these used 13 vCPU-minutes."]}}